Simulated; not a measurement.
{"formula": "Ba4RhI4", "space_group": "C2/m", "property": "electric field gradients and quadrupole couplings", "method": {"name": "r²SCAN+rVV10", "program": "dft", "known_error": "In our tests on 74 crystals, 83 quadrupole couplings of various elements lay typically 10% from the measured ones, and within 25% four times in five, though small ones can be far off."}, "notes": ["The gradients are for atoms at rest. Vzz is the tensor's principal value of largest size. A coupling is the size of eQVzz/h, for the isotope's tabulated quadrupole moment Q (Stone, IAEA, INDC(NDS)-0833, 2021). A site's number counts its element's sites in the structure's order.", "Spin–orbit coupling is left out, which can move the gradients at and beside I. In our tests it moved some heavy elements' by next to nothing, and Bi's in Bi₂Se₃ by over half."], "caution": "Some of these results are doubtful; see the notes after them.", "structure": {"cell": {"a": 16.829, "b": 4.684, "c": 11.629, "beta": 120.82}, "sites": [["Ba", "4i", 0.1702, 0, 0.2629], ["Ba", "4i", 0.4201, 0, 0.1006], ["Rh", "2a", 0, 0, 0], ["I", "4i", 0.2015, 0, 0.8017], ["I", "4i", 0.3909, 0, 0.5733]], "relaxed_in": "r²SCAN+rVV10", "starting_structure": "a calculated one from the Alexandria database"}, "values": {"sites": {"Ba1": {"Vzz_1e21_V_per_m2": 1.48, "asymmetry": 0.66, "isotope": "137Ba", "quadrupole_coupling_size_MHz": 8.44, "highest_NQR_line_MHz": 4.52}, "Ba2": {"Vzz_1e21_V_per_m2": -3.93, "asymmetry": 0.27, "isotope": "137Ba", "quadrupole_coupling_size_MHz": 22.4, "highest_NQR_line_MHz": 11.4}, "Rh": {"Vzz_1e21_V_per_m2": 10.2, "asymmetry": 0.24}, "I1": {"Vzz_1e21_V_per_m2": -7.51, "asymmetry": 0.69, "Vzz_axis": "at 87° to its shortest bond (to Ba)", "isotope": "127I", "quadrupole_coupling_size_MHz": 125, "highest_NQR_line_MHz": 34.7}, "I2": {"Vzz_1e21_V_per_m2": 4.13, "asymmetry": 0.78, "Vzz_axis": "at 13° to its shortest bond (to Ba)", "isotope": "127I", "quadrupole_coupling_size_MHz": 68.6, "highest_NQR_line_MHz": 18.8}}}, "ground_state": {"method": "r²SCAN+rVV10", "program": "dft", "energy_above_hull_meV_per_atom": 15, "magnetic_order": "none"}, "notes_on_the_results": {"notes": ["By Löwdin's projections, I1's p orbital along the axis of Vzz holds 1.81 electrons, and the two across it 1.75 each on average; I2's p orbital along the axis of Vzz holds 1.75 electrons, and the two across it 1.80 each on average. These counts move charge from anions to cations, so they compare only between sites with like neighbours, and to about 0.03 electron. In our tests an imbalance of under 0.2 electron followed the gradient poorly.", "At Ba1, Ba2 and Rh, a coarser mesh of k-points may change the gradient by up to a quarter, or by 0.04 × 10²¹ V/m² where it is small."]}, "run_times": {"this_property": ["r²SCAN+rVV10 single point with electric field gradients, 2 runs (9 atoms): 57 s (525 k-points) and 65 s (960 k-points) on 16 vCPUs (Intel Xeon).", "r²SCAN+rVV10 single point (9 atoms, 240 k-points): 44 s on 16 vCPUs (Intel Xeon).", "Together these used 44 vCPU-minutes."]}}